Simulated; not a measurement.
{"formula": "Mg5Cu3", "space_group": "P4/mmm", "property": "Bader charges", "method": {"name": "r²SCAN, with Bader's analysis of the density", "program": "our DFT code", "known_error": "In our tests on over 100 crystals, our DFT code's and VASP's mean charges of an element differed by 0.01 e in the median, and by about 0.3 e at most, in perchlorates, where our DFT code's match a calculation with all the electrons."}, "notes": ["Sites are numbered by element in the order of the structure's list, and are given only where an element's atoms differ by 0.05 e or more.", "A Bader charge is not an oxidation state: in a salt it's usually smaller, and in an alloy it also counts how the atoms share the space.", "Our own script averages the atoms' charges, and gives any maximum of the density on a bond between two like atoms of a non-metal or metalloid to those atoms.", "Electrons between the atoms, as in an electride, count as an atom's unless the density has a maximum there."], "structure": {"cell": {"a": 3.162, "c": 13.526}, "sites": [["Mg", "1a", 0, 0, 0], ["Mg", "2g", 0, 0, 0.225], ["Mg", "2h", 0.5, 0.5, 0.3883], ["Cu", "1b", 0, 0, 0.5], ["Cu", "2h", 0.5, 0.5, 0.1127]], "relaxed_in": "r²SCAN", "starting_structure": "a calculated one from the Alexandria database"}, "values": {"mean_charges_e": {"Mg": 1.34, "Cu": -2.24}, "charges_of_unlike_sites_e": {"Mg1": 1.55, "Mg2": 1.31, "Mg3": 1.27, "Cu1": -2.6, "Cu2": -2.05}, "mean_basin_volumes_Å3": {"Mg": 8.2, "Cu": 31.3}}, "ground_state": {"method": "r²SCAN", "program": "our DFT code", "energy_above_hull_meV_per_atom": 48, "magnetic_order": "none"}, "run_times": {"this_property": ["Our DFT code, r²SCAN single point with Bader charges (8 atoms, 676 k-points): 24 s on 4 vCPUs (AMD EPYC)."]}}